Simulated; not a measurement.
{"formula": "Sc2Se3", "space_group": "P2_1/m", "property": "band gap under pressure", "method": {"name": "r²SCAN+rVV10, from cells of slightly less and more volume with the shape and atoms relaxed, at 0 K", "program": "dft", "known_error": "In our tests of r²SCAN on nine mostly stiff crystals without moments, the gap's dE/d ln V was on average 1.0 eV from the measured one and its dE/dP 7 meV per GPa, though a soft crystal's error per GPa can be many times that."}, "notes": ["The remaining notes are on the crystal's structure and ground state.", "The gap in r²SCAN+rVV10 is typically 20 to 30% too narrow, by our tests."], "caution": "The crystal's structure or ground state is in some doubt; see the notes after the results.", "structure": {"cell": {"a": 6.682, "b": 3.848, "c": 9.649, "beta": 101.9}, "sites": [["Sc", "2e", 0.1386, 0.25, 0.1449], ["Sc", "2e", 0.2685, 0.25, 0.519], ["Se", "2e", 0.5189, 0.25, 0.3305], ["Se", "2e", 0.7583, 0.25, 0.0065], ["Se", "2e", 0.9535, 0.25, 0.6562]], "relaxed_in": "r²SCAN+rVV10", "starting_structure": "a calculated one from the Alexandria database"}, "values": {"gap_slope_with_pressure_meV_per_GPa": -79.0, "gap_slope_with_log_volume_eV": 3.71, "least_direct_gap_slope_with_log_volume_eV": 3.67, "hydrostatic_bulk_modulus_GPa": 47.0}, "ground_state": {"method": "r²SCAN+rVV10", "program": "dft", "energy_above_hull_meV_per_atom": 40, "band_gap_eV": 1.23, "magnetic_order": "none"}, "notes_on_the_results": {"notes": ["With 2% less and more volume (steps of 0.02 in ln V), and the shape and atoms relaxed, the pressure changes by +0.99 and −0.89 GPa, which is a bulk modulus of 47.0 GPa. Each 1% of volume changes a by 0.38%, b by 0.26% and c by 0.41%, and the angles too.", "The r²SCAN+rVV10 gap changes by −77 meV when squeezed and by +72 meV when stretched, so dE/d ln V is 3.71 eV and dE/dP is −79.0 meV per GPa.", "The least direct gap changes by −76 meV when squeezed and by +71 meV when stretched, so its dE/d ln V is 3.67 eV and its dE/dP is −78.1 meV per GPa.", "The remaining notes are on the crystal's structure and ground state.", "The crystal lies 40 meV per atom above another structure of this formula, one from the Materials Project in space group Fddd."]}, "run_times": {"this_property": ["r²SCAN+rVV10 relaxation in a fixed cell, 7 runs (10 atoms, 150 k-points): from 13 s (3 steps) to 20 s (4 steps) on 16 vCPUs (AMD EPYC), summing to 1.9 min.", "r²SCAN+rVV10 single point with band energies, 3 runs (10 atoms, 36 k-points, bands at 43 k-points): 17 to 18 s each on 4 vCPUs (Intel Xeon), summing to 52 s.", "Together these used 33 vCPU-minutes."]}}